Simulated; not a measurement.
{"series": "Loss of SMe from MMe2(SMe) as a radical, in the gas", "what_changes": "the central atom, M", "about": "These values are gathered from the members' own records, and the series may have further members that aren't given here. A pair of members is compared in the methods that have both. The methods disagree on it if two put it in opposite orders, each by more than any stated margin, and it's otherwise too close to tell if one is within that margin. Signs are counted likewise. A percentage is null where the mean size is within the margin. Agreement between methods doesn't show that they're right.", "quantities": [{"quantity": "the reaction's enthalpy at 298 K, in kJ/mol", "methods_and_checks": ["Single points, in Gaussian bases, on PBE0-D3(BJ) structures, with shared vibrational and spin–orbit terms. CCSD(T) is in a triple-zeta basis, with MP2's correction to quadruple zeta. A member may never have been made. The check that follows covers only the members that are marked as within it. On 36 measured main-group bond enthalpies (nearly all to H, halogens or alkyls, and none of them to Ga or In), ωB97M-V is off by a mean of 10 kJ/mol (3.1%), and passes the marks that were set beforehand."], "members": [{"member": "BMe2(SMe)", "ωB97M-V": 448.0, "PBE0-D3(BJ)": 434.8, "r²SCAN-D4": 424.0, "ωB97M(2)": 449.2, "CCSD(T)": 443.5}, {"member": "AlMe2(SMe)", "ωB97M-V": 389.6, "PBE0-D3(BJ)": 369.6, "r²SCAN-D4": 367.3, "ωB97M(2)": 386.1, "CCSD(T)": 382.8}, {"member": "GaMe2(SMe)", "ωB97M-V": 345.8, "PBE0-D3(BJ)": 341.2, "r²SCAN-D4": 337.8, "ωB97M(2)": 352.2, "CCSD(T)": 352.3}, {"member": "InMe2(SMe)", "ωB97M-V": 305.5, "PBE0-D3(BJ)": 297.9, "r²SCAN-D4": 291.8, "ωB97M(2)": 308.0, "CCSD(T)": 305.4}, {"member": "PMe2(SMe)", "ωB97M-V": 281.6, "PBE0-D3(BJ)": 274.0, "r²SCAN-D4": 264.7, "ωB97M(2)": 282.9, "CCSD(T)": 275.5}, {"member": "AsMe2(SMe)", "ωB97M-V": 250.8, "PBE0-D3(BJ)": 252.1, "r²SCAN-D4": 244.8, "ωB97M(2)": 258.9, "CCSD(T)": 252.3}, {"member": "SbMe2(SMe)", "ωB97M-V": 245.2, "PBE0-D3(BJ)": 246.4, "r²SCAN-D4": 239.5, "ωB97M(2)": 251.7, "CCSD(T)": 246.5}, {"member": "BiMe2(SMe)", "ωB97M-V": 220.1, "PBE0-D3(BJ)": 223.3, "r²SCAN-D4": 216.7, "ωB97M(2)": 225.7, "CCSD(T)": 222.8}], "agreement": {"margin": 4.0, "all methods": {"on_each_member's_sign": {"agree": 8, "disagree": 0}, "on_each_pair's_order": {"agree": 28, "disagree": 0}}, "PBE0-D3(BJ) against ωB97M-V": {"on_each_member's_sign": {"agree": 8, "disagree": 0}, "on_each_pair's_order": {"agree": 28, "disagree": 0}, "mean_difference": -5.91, "mean_absolute_difference_as_percent_of_the_mean_size": 2.4, "mean_absolute_difference_in_changes_between_members_as_percent_of_their_mean_size": 10.1}, "r²SCAN-D4 against ωB97M-V": {"on_each_member's_sign": {"agree": 8, "disagree": 0}, "on_each_pair's_order": {"agree": 28, "disagree": 0}, "mean_difference": -12.5, "mean_absolute_difference_as_percent_of_the_mean_size": 4.0, "mean_absolute_difference_in_changes_between_members_as_percent_of_their_mean_size": 10.1}, "ωB97M(2) against ωB97M-V": {"on_each_member's_sign": {"agree": 8, "disagree": 0}, "on_each_pair's_order": {"agree": 28, "disagree": 0}, "mean_difference": 3.51, "mean_absolute_difference_as_percent_of_the_mean_size": 1.4, "mean_absolute_difference_in_changes_between_members_as_percent_of_their_mean_size": 4.8}, "CCSD(T) against ωB97M-V": {"on_each_member's_sign": {"agree": 8, "disagree": 0}, "on_each_pair's_order": {"agree": 28, "disagree": 0}, "mean_difference": -0.688, "mean_absolute_difference_as_percent_of_the_mean_size": 1.2, "mean_absolute_difference_in_changes_between_members_as_percent_of_their_mean_size": 6.0}}}, {"quantity": "the length of the bond that breaks, in Å", "methods_and_checks": ["Relaxed in PBE0-D3(BJ), in the DFT code. On 33 measured gas-phase bond lengths, PBE0-D3(BJ) is off by a mean of 0.009 Å (0.5%), and passes the marks that were set beforehand."], "members": [{"member": "BMe2(SMe)", "PBE0-D3(BJ)": 1.787}, {"member": "AlMe2(SMe)", "PBE0-D3(BJ)": 2.186}, {"member": "GaMe2(SMe)", "PBE0-D3(BJ)": 2.198}, {"member": "InMe2(SMe)", "PBE0-D3(BJ)": 2.401}, {"member": "PMe2(SMe)", "PBE0-D3(BJ)": 2.112}, {"member": "AsMe2(SMe)", "PBE0-D3(BJ)": 2.239}, {"member": "SbMe2(SMe)", "PBE0-D3(BJ)": 2.423}, {"member": "BiMe2(SMe)", "PBE0-D3(BJ)": 2.518}]}]}